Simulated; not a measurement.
{"formula": "Ca2La2Y", "space_group": "P-3m1", "property": "altermagnetism and spin splitting", "method": {"name": "r²SCAN", "program": "dft", "known_error": "Its classing of a given order agreed with a second analysis for all 137 antiferromagnets in our tests, so it is as sure as the calculated order and structure."}, "notes": ["The remaining notes are on the crystal's structure and ground state.", "r²SCAN can give a metal moments that are too large, or that the real one lacks, and can choose the wrong order."], "caution": "The crystal's structure or ground state is in some doubt; see the notes after the results.", "values": {"is_altermagnet": false, "largest_spin_moment_within_a_sphere_μB": 0.1}, "structure": {"cell": {"a": 3.798, "c": 15.76}, "sites": [["Ca", "2d", "1/3", "2/3", 0.3948], ["La", "2d", "1/3", "2/3", 0.8121], ["Y", "1a", 0, 0, 0]], "relaxed_in": "r²SCAN", "starting_structure": "a calculated one from the Alexandria database"}, "ground_state": {"method": "r²SCAN", "program": "dft", "energy_above_hull_meV_per_atom": 17, "magnetic_order": "antiferromagnetic"}, "notes_on_the_results": {"notes": ["In the calculated order, spins are parallel out to 10.05 Å, and opposed in all of the La–La pairs at 10.08 Å and in all at 10.77 Å. The real crystal's pattern can be another.", "It isn't an altermagnet, since a translation takes one spin's atoms to the other's, which makes the two spins' bands the same at every k-point. None of the orders that were searched is one.", "The remaining notes are on the crystal's structure and ground state.", "In its magnetic order, a distortion shifts atoms by up to 0.01 Å, which is averaged out in the structure that is given."]}}